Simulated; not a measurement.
{"formula": "NiSiSe3", "space_group": "C2/m", "property": "orbital make-up of the electronic states", "method": {"name": "r²SCAN+rVV10, with Löwdin's projections of the states", "program": "our DFT code", "known_error": "In our tests on 61 crystals, our DFT code and VASP agreed within 0.05 eV on a centre and 1 point on a share nine times in ten, but another choice of orbitals often changes a share by 10 to 60% of itself, and typically moves a centre by 0.1 eV, or by 0.3 for an early metal's d and 0.7 for a metal's p."}, "notes": ["Our DFT code projects the states on free atoms' orbitals, made orthogonal by Löwdin's method, and our own script averages over energy, so counts and shares are approximate.", "A shell's centre is the mean energy of the middle 80% of its filled states, over all its element's atoms, and its marks are the means around their 10% and 90% points. Its count includes its share of the bonds, so a formally empty shell has one too.", "Energies are from the valence-band top, and states are counted down to −12 eV, or −17 for Si 3p and Se 4p. A shell may have gaps between its marks, so its centre is a mean and needn't be a level. Weight in a distant band can pull a mark far out, and the centre too.", "The shares of the highest filled and the lowest empty state are means over any states that are degenerate with them. Those within 0.3 eV can differ, since a flatter band nearby can outweigh that state.", "The rest of the states lies in shells that aren't named, such as most elements' outer s, or in no orbital, as between the atoms. Most metals' empty p shells aren't projected on, so their neighbours' counts and shares take in part of that weight.", "These states are calculated without spin–orbit coupling, which would split Se 4p."], "caution": "The crystal's structure or ground state is in some doubt; see the notes after the results.", "values": {"filled_shells": {"Ni 3d": {"electrons_per_atom": 8.8, "centre_eV": -1.2, "lower_mark_eV": -3.4, "upper_mark_eV": -0.3}, "Si 3p": {"electrons_per_atom": 2.3, "centre_eV": null, "lower_mark_eV": null, "upper_mark_eV": -2.6}, "Se 4p": {"electrons_per_atom": 4.4, "centre_eV": -3.36, "lower_mark_eV": -6.4, "upper_mark_eV": -1.0}}, "shares_within_0.3_eV_of_the_valence_band_top_percent": {"Ni 3d": 80, "Se 4p": 14, "Si 3p": 1, "the rest": 5}, "shares_within_0.3_eV_of_the_conduction_band_bottom_percent": {"Se 4p": 46, "Ni 3d": 44, "Si 3p": 4, "the rest": 7}, "shares_of_the_highest_filled_state_percent": {"Ni 3d": 73, "Se 4p": 22, "Si 3p": 1, "the rest": 4}, "shares_of_the_lowest_empty_state_percent": {"Ni 3d": 48, "Se 4p": 39, "Si 3p": 5, "the rest": 8}}, "structure": {"cell": {"a": 14.608, "b": 3.471, "c": 9.263, "beta": 104.57}, "sites": [["Ni", "4i", 0.1121, 0, 0.4678], ["Si", "4i", 0.414, 0, 0.2052], ["Se", "4i", 0.1286, 0, 0.9575], ["Se", "4i", 0.3215, 0, 0.3716], ["Se", "4i", 0.425, 0, 0.703]], "relaxed_in": "r²SCAN+rVV10", "starting_structure": "a calculated one from the Alexandria database"}, "ground_state": {"method": "r²SCAN+rVV10", "program": "our DFT code", "energy_above_hull_meV_per_atom": 56, "magnetic_order": "none"}, "notes_on_the_results": {"notes": ["Part of Si 3p lies far down, among the s bands, which pull its lower mark down to −13.8 eV, and can pull its centre too, which comes out at −6.45 eV, so neither is given as a value.", "The remaining notes are on the crystal's structure and ground state.", "The crystal's relaxation moved far from the starting structure.", "At its size, the gap in r²SCAN+rVV10 is typically 20 to 40% too narrow, by our tests, and can be under half the real one."]}, "run_times": {"this_property": ["Our DFT code, r²SCAN+rVV10 single point with density of states (10 atoms, 324 k-points, 2,023-point k-mesh for the density of states): 57 s on 16 vCPUs (AMD EPYC)."]}}